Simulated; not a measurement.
{"formula": "Ca2BiF", "space_group": "P4/nmm", "property": "relaxed structure and formation energy", "method": {"name": "r²SCAN", "program": "dft", "known_error": "On compounds other than oxides and halides in our tests, it missed measured formation enthalpies by 0.06 eV per atom and volumes by 1.6% on average. Its competing phases and elements may have used any of our builds. Put on one zero, their energies agreed within 0.13 meV per atom in nine of ten, but about one magnetic run in fifty ended in another state."}, "notes": ["A learned potential took the relaxation's first steps, and DFT finished it. No distortion of lower symmetry was looked for, except any that an order of spins or orbitals brings, so the crystal may be unstable against one.", "The values with spin–orbit coupling rest on a further run, with no atom moved. All the others leave it out. In our tests on four compounds of Pb, formation energies lay 0.12 eV per atom below measured enthalpies on average without the coupling, and 0.03 below with it.", "The hull is built from a list of measured and predicted phases of these elements, in the same method. Most of those were relaxed by a learned potential and then loosely by DFT, which in a few left the potential's cell as it was.", "Without spin–orbit coupling, which lowers free atoms of Tl, Pb, Bi and Po, the cohesive energy is too high.", "A label such as Ca1 counts that element's sites, in the structure's order.", "The formation energy is relative to fcc Ca, rhombohedral Bi and F₂ molecules.", "Its two gaps alone don't show whether spin–orbit coupling has inverted the bands.", "Without spin–orbit coupling, the gap in r²SCAN of a compound of Pb, Bi or Po can be far wider than the real one, as it is in PbTe and Bi₂Te₃.", "With spin–orbit coupling a gap in r²SCAN is usually too narrow, unless the bands are inverted, so it needn't be nearer the real one than the gap without."], "values": {"formation_energy_eV_per_atom": -2.202, "energy_above_hull_meV_per_atom": 63, "cohesive_energy_eV_per_atom": 4.03, "band_gap_eV": 1.08, "gap_is_direct": true, "least_direct_gap_eV": 1.08, "density_g_per_cm3": 5.28, "volume_Å3_per_atom": 24.23, "magnetic_order": "none", "formation_energy_with_spin_orbit_eV_per_atom": -2.181, "band_gap_with_spin_orbit_eV": 0.55, "least_direct_gap_with_spin_orbit_eV": 0.55, "dimensions_of_bonding": 3, "is_polar": false, "nearest_neighbours_Å": {"Ca–F": 2.37, "Bi–F": 3.24}, "neighbours": {"Ca1": "4 F at 2.45 Å, 4 Ca at 3.31 Å and 4 Bi at 3.43 Å", "Ca2": "1 F at 2.37 Å and 5 Bi (1 at 3.24 and 4 at 3.36 Å)", "Bi": "1 F at 3.24 Å and 9 Ca (1 at 3.24, 4 at 3.36 and 4 at 3.43 Å) [4 more F at 3.76 Å]", "F": "5 Ca (1 at 2.37 and 4 at 2.45 Å) and 1 Bi at 3.24 Å [FCa₅ square pyramid]"}, "lowest_mixture_of_other_formulas": [{"formula": "Ca5Bi3F", "space_group": "I4/mcm", "share_of_atoms": 0.75, "formation_energy_eV_per_atom": -1.605, "structure_is_by_analogy": true}, {"formula": "CaF2", "space_group": "Fm-3m", "share_of_atoms": 0.25, "formation_energy_eV_per_atom": -4.245, "structure_is_from": "the Materials Project"}], "energy_above_that_mixture_meV_per_atom": 63}, "structure": {"origin_choice": 2, "cell": {"a": 4.678, "c": 8.857}, "sites": [["Ca", "2a", 0.75, 0.25, 0], ["Ca", "2c", 0.25, 0.25, 0.3498], ["Bi", "2c", 0.25, 0.25, 0.7162], ["F", "2c", 0.25, 0.25, 0.0825]], "relaxed_in": "r²SCAN", "before_relaxation": {"source": "a calculated one from the Alexandria database", "space_group": "P4/nmm", "origin_choice": 2, "cell": {"a": 4.726, "c": 8.925}, "sites": [["Ca", "2a", 0.75, 0.25, 0], ["Ca", "2c", 0.25, 0.25, 0.3502], ["Bi", "2c", 0.25, 0.25, 0.715], ["F", "2c", 0.25, 0.25, 0.082]]}}, "notes_on_the_results": {"notes": ["Through its 4 F, Ca1 shares edges with 4 Ca, and corners with 8 Ca (Ca–F–Ca 107 to 145°). Through its 1 F, Ca2 shares corners with 4 Ca (Ca–F–Ca 107°). That count leaves out Bi.", "Another structure of this formula, one from Alexandria in space group P2_1/c, lies 49 meV per atom below the crystal. That structure has a formation energy of −2.251 eV per atom and 26.3 Å³ per atom, and is listed with 16 atoms in its primitive cell. On its own mesh of k-points, that structure's gap is 1.5 eV in r²SCAN.", "No moments survive from a start with parallel spins.", "The band gap is direct, at Z. The conduction bands are as low at Γ, to within 0.01 eV."]}, "run_times": {"relaxation_and_ground_state": ["The learned potential PET-MAD, first guess at the structure, which DFT may not use (8 atoms): 14 s on 4 vCPUs (AMD EPYC).", "r²SCAN single point, 3 runs (8 atoms): from 5 s (36 k-points) to 9 s (75 k-points, spin-polarised) on 4 vCPUs (AMD EPYC), summing to 21 s.", "r²SCAN relaxation (8 atoms, 75 k-points, 4 steps): 7 s on 4 vCPUs (AMD EPYC).", "r²SCAN single point with band energies, 2 runs (8 atoms, 75 k-points): 6 s (bands at 13 k-points) and 11 s (bands at 59 k-points) on 4 vCPUs (AMD EPYC).", "r²SCAN+SOC single point with band energies (8 atoms, 36 k-points, bands at 12 k-points): 13 s on 4 vCPUs (AMD EPYC).", "r²SCAN+SOC single point with band energies (8 atoms, 36 k-points, with a search for the band edges over many further k-points): 9 s on 16 vCPUs (AMD EPYC).", "Together these used 7.2 vCPU-minutes."]}}